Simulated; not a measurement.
{"formula": "Ni2Pt3Ga3", "space_group": "P6_3/mcm", "property": "electric field gradients and quadrupole couplings", "method": {"name": "r²SCAN", "program": "our DFT code", "known_error": "These runs use's own PAW data, which differ from the ground state's."}, "notes": ["The gradients are for atoms at rest. Vzz is the tensor's principal value of largest size. A coupling is the size of eQVzz/h, for the isotope's tabulated quadrupole moment Q (Stone, IAEA, INDC(NDS)-0833, 2021).", "Spin–orbit coupling is left out, which can move the gradients at and beside Pt. In our tests it moved some heavy elements' by next to nothing, and Bi's in Bi₂Se₃ by over half.", "We haven't compared a gradient at Pt with measurement, so the known error doesn't cover it."], "caution": "Some of these results are doubtful; see the notes after them.", "values": {"sites": {"Ni": {"Vzz_1e21_V_per_m2": -4.74, "asymmetry": 0.0, "isotope": "61Ni", "quadrupole_coupling_size_MHz": 18.6, "highest_NQR_line_MHz": 9.28}, "Pt": {"Vzz_1e21_V_per_m2": 2.76, "asymmetry": 0.26, "Vzz_axis": "at right angles to c (towards a neighbouring Ga)"}, "Ga": {"Vzz_1e21_V_per_m2": 6.91, "asymmetry": 0.1, "isotope": "69Ga", "quadrupole_coupling_size_MHz": 28.6, "highest_NQR_line_MHz": 14.3}}}, "structure": {"cell": {"a": 7.123, "c": 4.959}, "sites": [["Ni", "4d", "1/3", "2/3", 0], ["Pt", "6g", 0.2436, 0, 0.25], ["Ga", "6g", 0.5962, 0, 0.25]], "relaxed_in": "r²SCAN", "starting_structure": "a calculated one from the Alexandria database"}, "ground_state": {"method": "r²SCAN", "program": "our DFT code", "energy_above_hull_meV_per_atom": 100, "magnetic_order": "none"}, "notes_on_the_results": {"notes": ["By Löwdin's projections in our DFT code, Pt's d orbitals hold 9.06 electrons, and dxy + dx²−y² − (dxz + dyz)/2 − dz² is +0.08, with z along the axis of Vzz. These counts move charge from anions to cations, so they compare only between sites with like neighbours, and to about 0.03 electron. A positive imbalance makes Vzz more positive, but uneven p orbitals, which aren't counted, often outweigh it.", "The gradient at Pt is what is left of large parts that cancel.", "The gradient at Ni is less sure than the known error says. In our repeats of gradients over 0.3 × 10²¹ V/m² that passed our other checks, our DFT code's and VASP's sizes differed by over a quarter at 17 of 48 sites of Ni, against 4% of the sites of most other elements.", "At Ni and Ga, a coarser mesh of k-points may change the gradient by up to a quarter, or by 0.04 × 10²¹ V/m² where it is small."]}, "run_times": {"this_property": ["Our DFT code, r²SCAN single point with electric field gradients (16 atoms, 1,053 k-points): 94 s on 4 vCPUs (Intel Xeon).", "Our DFT code, r²SCAN single point with electric field gradients on a coarser k-mesh as a check (16 atoms, 490 k-points): 55 s on 4 vCPUs (Intel Xeon).", "Our DFT code, r²SCAN single point (16 atoms, 490 k-points): 1.8 min on 4 vCPUs (Intel Xeon).", "Together these used 17 vCPU-minutes."]}}